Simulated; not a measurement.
{"formula": "Zr2Ir3Si", "space_group": "R-3m", "property": "relaxed structure and formation energy", "method": {"name": "r²SCAN", "program": "dft", "known_error": "On alloys and other crystals with few anions or none in our tests, it missed measured formation enthalpies by 0.05 eV per atom and volumes by 1.5% on average. Its competing phases and elements may have used any of our builds. Put on one zero, their energies agreed within 0.13 meV per atom in nine of ten, but about one magnetic run in fifty ended in another state."}, "notes": ["A learned potential took the relaxation's first steps, and DFT finished it. No distortion of lower symmetry was looked for, except any that an order of spins or orbitals brings, so the crystal may be unstable against one.", "The values with spin–orbit coupling rest on a further run, with no atom moved. All the others leave it out.", "The hull is built from a list of measured and predicted phases of these elements, in the same method. Most of those were relaxed by a learned potential and then loosely by DFT, which in a few left the potential's cell as it was.", "In our tests the cohesive energies of 22 transition metals missed by 0.4 eV per atom on average, and a compound carries its elements' errors in proportion.", "The states at the Fermi level are averaged over about 0.1 eV.", "The formation energy is relative to ω-Zr (lower in r²SCAN than its usual form), fcc Ir and diamond Si.", "Our list of phases has no other structure of this formula, so none was compared."], "values": {"formation_energy_eV_per_atom": -0.985, "energy_above_hull_meV_per_atom": 46, "cohesive_energy_eV_per_atom": 7.22, "band_gap_eV": 0.0, "states_at_fermi_level_per_eV_per_atom": 0.48, "unenhanced_sommerfeld_coefficient_mJ_per_K2_per_mol_of_atoms": 1.12, "density_g_per_cm3": 13.48, "volume_Å3_per_atom": 16.16, "magnetic_order": "none", "formation_energy_with_spin_orbit_eV_per_atom": -0.984, "band_gap_with_spin_orbit_eV": 0.0, "states_at_fermi_level_with_spin_orbit_per_eV_per_atom": 0.5, "dimensions_of_bonding": 3, "is_polar": false, "nearest_neighbours_Å": {"Ir–Si": 2.49, "Zr–Ir": 2.87}, "neighbours": {"Zr": "9 Ir (3 at 2.87 and 6 at 3.06 Å), 4 Zr (1 at 2.96 and 3 at 3.23 Å) and 3 Si at 3.13 Å", "Ir": "2 Si at 2.49 Å, 4 Ir at 2.68 Å and 6 Zr (2 at 2.87 and 4 at 3.06 Å) [icosahedron]", "Si": "6 Ir at 2.49 Å and 6 Zr at 3.13 Å [icosahedron]"}, "lowest_mixture_of_other_formulas": [{"formula": "ZrIr2", "space_group": "I4_1/amd", "share_of_atoms": 0.5, "formation_energy_eV_per_atom": -0.863, "structure_is_from": "Alexandria"}, {"formula": "ZrIrSi", "space_group": "Pnma", "share_of_atoms": 0.5, "formation_energy_eV_per_atom": -1.2, "structure_is_from": "the Materials Project"}], "energy_above_that_mixture_meV_per_atom": 46}, "structure": {"cell": {"a": 5.355, "c": 11.71}, "sites": [["Zr", "6c", 0, 0, 0.3737], ["Ir", "9d", 0.5, 0, 0.5], ["Si", "3a", 0, 0, 0]], "relaxed_in": "r²SCAN", "before_relaxation": {"source": "a calculated one from the Alexandria database", "space_group": "R-3m", "cell": {"a": 5.377, "c": 11.833}, "sites": [["Zr", "6c", 0, 0, 0.3737], ["Ir", "9d", 0.5, 0, 0.5], ["Si", "3a", 0, 0, 0]]}}, "notes_on_the_results": {"notes": ["No lower state came from starting with parallel or opposed spins."]}, "run_times": {"relaxation_and_ground_state": ["The learned potential PET-MAD, first guess at the structure, which DFT may not use (6 atoms): 16 s on 4 vCPUs (Intel Xeon).", "r²SCAN single point, 10 runs: from 6 s (6 atoms, 400 k-points, light settings) to 16 s (12 atoms, 200 k-points, spin-polarised, light settings) on 4 vCPUs (AMD EPYC), summing to 1.8 min.", "r²SCAN single point, 2 runs (12 atoms, 200 k-points, spin-polarised, light settings): 10 to 14 s each on 16 vCPUs (AMD EPYC).", "r²SCAN relaxation (6 atoms, 500 k-points, 5 steps): 14 s on 4 vCPUs (AMD EPYC).", "r²SCAN single point with band energies (6 atoms, 8×8×8 k-mesh, bands at 247 k-points): 17 s on 4 vCPUs (AMD EPYC).", "r²SCAN single point with density of states (6 atoms, 6×6×6 k-mesh, 12×12×12 k-mesh for the density of states): 15 s on 4 vCPUs (AMD EPYC).", "r²SCAN+SOC single point with density of states (6 atoms, 6×6×6 k-mesh, 12×12×12 k-mesh for the density of states): 19 s on 16 vCPUs (AMD EPYC).", "Together these used 23 vCPU-minutes."]}}